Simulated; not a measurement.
{"step": "Hf(N(CH3)2)4(NH3)* → Hf(HN(CH3)2)(N(CH3)2)3(NH2)*", "face": "HfN(100)", "about": "Part of a network of reactions for the thermal atomic layer deposition of HfN on itself. The slab was cut from the crystal at rev-vdW-DF2's lattice (a = 4.529 Å), and is 6.9 Å thick, with its lowest 50% of atoms held and Hf and N outermost. In rev-vdW-DF2 it had the lowest surface energy of 6 endings with the film's own formula, of 6 low-index faces that aren't polar, each in its smallest cell. In rev-vdW-DF2's tests of this slab with Cl, CO and an adatom, a finer k-mesh than the energies' moved an energy of adsorption by up to 0.02 eV (1.1%), a wider cell (where the site was the same) by 0.01 eV (0.6%), and more held layers by 0.07 eV (3.0%), where the percentages are of those energies' mean size. Its low work function can bring the program's warning of density in the vacuum, but 7.5 Å more vacuum moved the energies of NH₃, NH₂ and Br by at most 0.001 eV (0.1% of their binding). Vibrations are taken on a rigid slab, so by the reduced mass the stretch of a bond to one of its N, other than H's, can be a quarter or more too low.", "method": "Plane-wave PAW DFT in our DFT code. rev-vdW-DF2 made the structures and vibrations, from starts that learned potentials proposed, and r²SCAN+rVV10, optB88-vdW and RPBE are single points on those structures. optB88-vdW is close kin to rev-vdW-DF2, so their agreement shows little, and RPBE has no dispersion, so it binds large fragments too weakly. A star marks what is adsorbed. Each fragment is alone in its cell on a clean face, where a film that grows is crowded and rough. Energies are electronic, with no zero-point energy unless they say so. The slab is Hf60N60, with its lowest 60 atoms held, in a cell of 1.54 nm² by 27.5 Å, with a dipole correction. Its k-mesh is 2×2 shifted for structures and 3×3 shifted for energies, which are extrapolated from a Gaussian smearing of 0.2 eV. Each energy had a search for lower electronic states. rev-vdW-DF2's also tested for a magnet, and the other methods have spin only where it found one. Reactants and products are each at their lowest found, and apart, from runs that aren't among those timed here.", "search": "The learned potential PET-MAD began 36 scans and 80 guesses with the bonds half made, and refined the lowest.", "known_errors": ["Against 9 binding energies of H, O and small molecules on Ru, Rh and Ir, derived from measurements, the mean absolute error was 0.33 eV (29% of the mean size) in rev-vdW-DF2, 0.49 (43%) in r²SCAN+rVV10, 0.33 (29%) in optB88-vdW and 0.29 (25%) in RPBE. In rev-vdW-DF2, all of them were too strong. RPBE's error is mostly that of NH₃ and two alkanes, which it binds too weakly or not at all. In rev-vdW-DF2, 7 differences between them of over 0.2 eV (0.61 on average) were 25% off, and 100% had the right sign. So rev-vdW-DF2 missed our pass mark (0.2 eV and 25%, with differences under 50% off and 85% right in sign). Trends between faces are barely tested. No measured case had a halogen, a precursor or a large ligand, or was on Mo or a compound.", "In all 26 whole reactions that were checked against tabulated enthalpies (of metal halides, carbonyls and RuO₄), all four methods put the way from the gaseous precursor to the film too far uphill, by a mean 1.6 to 1.9 eV a molecule (47% to 57% of the mean size). Their spread doesn't show this error, and how it's shared among the steps is unknown.", "A random 162 steps were searched again on PET-MAD alone, about three times as hard and from another seed. In rev-vdW-DF2 its top was over 0.1 eV lower (about 14% of a typical barrier) in 24, and that much higher in 11. Only 10 of the lower ones were converged saddles that lead to the products, and those were at most 0.5 eV lower.", "As a test of the program alone, VASP made r²SCAN+rVV10 single points on the same structures for 1099 steps of smaller fragments without spin. Its barriers differed from our DFT code's by a mean 0.004 eV (0.6% of their mean size), and by at most 0.03."], "outcome": "Its barrier is unknown, which doesn't show that the step is slow. The search with the potential found no path from these reactants to these products.", "reaction_energy_eV": {"rev-vdW-DF2": -1.07, "r²SCAN+rVV10": -1.12, "optB88-vdW": -1.08, "RPBE": -1.02, "range": "0.10 eV, 9% of their mean size (0.05 eV without RPBE)", "signs": "agree"}, "run_times": ["a search for a fragment's poses with the learned potential PET-MAD (161 atoms): 2,669 s on 16 vCPUs (Intel Xeon).", "a search for a step's saddles with the learned potential PET-MAD (161 atoms): 8,123 s on 16 vCPUs (Intel Xeon)."]}